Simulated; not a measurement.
{"formula": "PdPtCuZn", "space_group": "F-43m", "property": "optical response and colour of a metal", "method": {"name": "r²SCAN", "program": "dft", "known_error": "In our tests on 21 metals, its reflectance near 633 nm missed the measured one by 4 percentage points in the median, but by 19 to 28 in copper, TiN and AuAl₂, and in an earlier test by 38 in VN."}, "notes": ["The spectrum is that of independent particles, without local fields or spin–orbit coupling. The free electrons' damping isn't calculated, but taken as 0.1 eV. The transitions between bands are smeared by 0.1 eV, and their lifetimes, which would smooth peaks and dips, are left out.", "A reflectance is a flat surface's at normal incidence, and the colour is that of its mirror reflection in daylight. They and ε are means over polarisations. The film is free-standing and has that mean ε, and the sunlight is AM1.5G. The sphere is far smaller than the wavelength, and a value for a range is a mean over photon energy.", "r²SCAN puts the filled d bands of Cu too high, so any transitions from them begin too low, in a true metal by some tenths of an eV.", "The lowest plasmon is taken as the first energy at which ε₁ rises through zero with an ε₂ under 2, or under 5 if that zero is sharp."], "structure": {"cell": {"a": 6.014}, "sites": [["Pd", "4a", 0, 0, 0], ["Pt", "4b", 0.5, 0.5, 0.5], ["Cu", "4c", 0.25, 0.25, 0.25], ["Zn", "4d", 0.75, 0.75, 0.75]], "relaxed_in": "r²SCAN", "starting_structure": "a calculated one from the Alexandria database"}, "values": {"unscreened_plasma_energy_of_free_electrons_eV": 5.95, "lowest_plasmon_eV": null, "interband_onset_eV": null, "reflectance_percent": {"450 nm": 53, "550 nm": 59, "633 nm": 61, "650 nm": 62}, "permittivity_at_633_nm": {"ε1": -7.3, "ε2": 19}, "interband_ε2": {"0.5 eV": 24, "0.75 eV": 26, "1 eV": 30, "1.25 eV": 27, "1.5 eV": 25, "2 eV": 18, "3 eV": 11, "5 eV": 6.0}, "plasmonic_quality_−ε1/ε2_at_633_nm": 0.39, "colour_CIELAB": {"L*": 81, "a*": -1, "b*": 5, "C*": 6}, "sunlight_absorbed_by_an_opaque_piece_percent": 37, "daylight_through_a_10_nm_film_percent": 26, "absorption_of_a_small_sphere_in_water_um2_per_um3": {"400 to 700 nm": 19, "700 to 1350 nm": 5.1}, "mean_interband_ε2_from_800_to_2500_nm": 27}, "ground_state": {"method": "r²SCAN", "program": "dft", "energy_above_hull_meV_per_atom": 0, "magnetic_order": "none"}, "notes_on_the_results": {"notes": ["The mean ε₁ first rises through zero at 4.49 eV, but with an ε₂ of 6.3 that is too damped to count as a plasmon. The mean ε has no plasmon up to 24 eV.", "Up to 8 eV, the mean ε₂ of the transitions between bands has a local peak of 31 at 1.0 eV. It is already over 1 at 0.3 eV, the lowest energy that is looked at, so no onset is given.", "The absorption of a small sphere of it in water has no strong, clear peak between 0.5 and 5 eV, but rises to 73 μm² per μm³ by 5 eV. The sphere's plasmon needs ε₁ near −3.5 and a small ε₂."]}, "run_times": {"this_property": ["r²SCAN single point with independent-particle optics (4 atoms, 10×10×10 k-mesh, 28 empty bands): 2.5 min on 4 vCPUs (AMD EPYC)."]}}